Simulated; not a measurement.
{"formula": "CuSnVS4", "space_group": "Imma", "property": "magnetic moments under pressure", "method": {"name": "r²SCAN, from cells of slightly less and more volume with the shape and atoms relaxed, at 0 K", "program": "dft", "known_error": "In our tests of r²SCAN on three strongly magnetic metals, the net moment's fall with pressure was within 12% of the measured one in two of them, but three times too small in YFe₂, and in 29 crystals whose d ln m/d ln V was 1 or more, another meta-GGA found no magnetic order in half, and typically differed by a factor of two in the rest."}, "notes": ["The values leave out spin–orbit coupling.", "The remaining notes are on the crystal's structure and ground state.", "r²SCAN can give a metal moments that are too large, or that the real one lacks, and can choose the wrong order."], "caution": "The crystal's structure or ground state is in some doubt; see the notes after the results.", "values": {"log_moment_slope_with_log_volume": 0.32, "hydrostatic_bulk_modulus_GPa": 85.6}, "structure": {"cell": {"a": 7.023, "b": 7.316, "c": 10.385}, "sites": [["Cu", "4e", 0, 0.25, 0.6328], ["Sn", "4a", 0, 0, 0], ["V", "4c", 0.25, 0.25, 0.25], ["S", "8h", 0, 0.0153, 0.2469], ["S", "8i", 0.2461, 0.25, 0.4874]], "relaxed_in": "r²SCAN", "starting_structure": "a calculated one from the Materials Project"}, "ground_state": {"method": "r²SCAN", "program": "dft", "energy_above_hull_meV_per_atom": 0, "magnetic_order": "antiferromagnetic"}, "notes_on_the_results": {"notes": ["With 2% less and more volume (steps of 0.02 in ln V), and the shape and atoms relaxed, in the same magnetic order, the pressure changes by +1.79 and −1.63 GPa, which is a bulk modulus of 85.6 GPa. Each 1% of volume changes a by 0.42%, b by 0.29% and c by 0.29%.", "The integral of the spin density's size, which is 0.35 μB per atom, changes by −0.69% when squeezed and by +0.59% when stretched, so d ln m/d ln V is 0.32.", "The remaining notes are on the crystal's structure and ground state.", "The ground state's bands, in r²SCAN, touch or overlap only slightly, and that functional can close a real gap."]}, "run_times": {"this_property": ["r²SCAN relaxation in a fixed cell, 6 runs (28 atoms, 180 k-points, spin-polarised): from 72 s (2 steps) to 2.0 min (4 steps) on 16 vCPUs (AMD EPYC), summing to 8.9 min."]}}